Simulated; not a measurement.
{"series": "Capture at the levels of As_Al in zinc-blende AlAs", "what_changes": "the charge", "about": "These values are gathered from the members' own records, and the series may have further members that aren't given here. A pair of members is compared in the methods that have both. The methods disagree on it if two put it in opposite orders, each by more than any stated margin, and it's otherwise too close to tell if one is within that margin. Signs are counted likewise. A percentage is null where the mean size is within the margin. Agreement between methods doesn't show that they're right.", "quantities": [{"quantity": "the level above the valence band, in eV", "methods_and_checks": ["DFT, in supercells of 120 to 224 sites, with the screened hybrid HSE06, r²SCAN with 1/ε∞ of exact exchange (DD-r²SCAN), the middle-range hybrid HISS and plain r²SCAN. Each has its own band edges and its own curves, along the line between the two charges' minima. A small v is a vacancy. HSE06's levels passed their lab check, missing 55 measured ones, mostly in Si, Ge and GaN, by 0.13 eV on average (10% of the gap), while HISS's and r²SCAN's failed it. HSE06's differences within a host missed by 0.14 eV, nearly their own mean size, its only three in oxides were about 0.4 eV too shallow, and no gate oxide or silicon nitride was checked."], "members": [{"member": "(+2/+1)", "HSE06": 0.69, "DD-r²SCAN": 0.72, "HISS": 0.93, "r²SCAN": 0.39}, {"member": "(+1/0)", "HSE06": 1.12, "DD-r²SCAN": 1.21, "HISS": 1.38, "r²SCAN": 0.87}], "agreement": {"margin": 0.03, "all methods": {"on_each_member's_sign": {"disagree": 0}, "on_each_pair's_order": {"disagree": 0}}, "DD-r²SCAN against HSE06": {"on_each_member's_sign": {"disagree": 0}, "on_each_pair's_order": {"disagree": 0}, "mean_difference": 0.06, "mean_absolute_difference_as_percent_of_the_mean_size": 6.6, "mean_absolute_difference_in_changes_between_members_as_percent_of_their_mean_size": 14.0}, "HISS against HSE06": {"on_each_member's_sign": {"disagree": 0}, "on_each_pair's_order": {"disagree": 0}, "mean_difference": 0.25, "mean_absolute_difference_as_percent_of_the_mean_size": 27.6, "mean_absolute_difference_in_changes_between_members_as_percent_of_their_mean_size": 4.7}, "r²SCAN against HSE06": {"on_each_member's_sign": {"disagree": 0}, "on_each_pair's_order": {"disagree": 0}, "mean_difference": -0.275, "mean_absolute_difference_as_percent_of_the_mean_size": 30.4, "mean_absolute_difference_in_changes_between_members_as_percent_of_their_mean_size": 11.6}}}, {"quantity": "the mean of the two charges' relaxation energies, in eV", "methods_and_checks": ["DFT, in supercells of 120 to 224 sites, with the screened hybrid HSE06, r²SCAN with 1/ε∞ of exact exchange (DD-r²SCAN), the middle-range hybrid HISS and plain r²SCAN. Each has its own band edges and its own curves, along the line between the two charges' minima. A small v is a vacancy. These missed their lab check: 20 in HSE06, mostly in GaN, were too large by 0.17 eV on average (53% of their mean), as an offset and not a factor, though changes within a host were good to 28%."], "members": [{"member": "(+2/+1)", "HSE06": 0.19, "DD-r²SCAN": 0.2, "HISS": 0.21, "r²SCAN": 0.18}, {"member": "(+1/0)", "HSE06": 0.16, "DD-r²SCAN": 0.16, "HISS": 0.17, "r²SCAN": 0.15}], "agreement": {"margin": 0.03, "all methods": {"on_each_member's_sign": {"disagree": 0}, "on_each_pair's_order": {"agree": 0, "disagree": 0}}, "DD-r²SCAN against HSE06": {"on_each_member's_sign": {"disagree": 0}, "on_each_pair's_order": {"agree": 0, "disagree": 0}, "mean_difference": 0.005, "mean_absolute_difference_as_percent_of_the_mean_size": 2.9, "mean_absolute_difference_in_changes_between_members_as_percent_of_their_mean_size": null}, "HISS against HSE06": {"on_each_member's_sign": {"disagree": 0}, "on_each_pair's_order": {"agree": 0, "disagree": 0}, "mean_difference": 0.015, "mean_absolute_difference_as_percent_of_the_mean_size": 8.6, "mean_absolute_difference_in_changes_between_members_as_percent_of_their_mean_size": null}, "r²SCAN against HSE06": {"on_each_member's_sign": {"disagree": 0}, "on_each_pair's_order": {"agree": 0, "disagree": 0}, "mean_difference": -0.01, "mean_absolute_difference_as_percent_of_the_mean_size": 5.7, "mean_absolute_difference_in_changes_between_members_as_percent_of_their_mean_size": null}}}, {"quantity": "the classical barrier to capturing an electron, in eV, where the level is in the gap and the curves give one under 2.5", "methods_and_checks": ["DFT, in supercells of 120 to 224 sites, with the screened hybrid HSE06, r²SCAN with 1/ε∞ of exact exchange (DD-r²SCAN), the middle-range hybrid HISS and plain r²SCAN. Each has its own band edges and its own curves, along the line between the two charges' minima. A small v is a vacancy. These missed their lab check: half of 16 in HSE06 were 0.12 to 2.3 eV where the measured activation energy is under 0.09, so a high one doesn't show that the real capture is slow."], "members": [{"member": "(+2/+1)", "note": "HSE06's, DD-r²SCAN's and r²SCAN's rest on an extended curve."}, {"member": "(+1/0)", "note": "HSE06's, HISS's and r²SCAN's rest on an extended curve."}]}, {"quantity": "the classical barrier to capturing a hole, in eV, where the level is in the gap and the curves give one under 2.5", "methods_and_checks": ["DFT, in supercells of 120 to 224 sites, with the screened hybrid HSE06, r²SCAN with 1/ε∞ of exact exchange (DD-r²SCAN), the middle-range hybrid HISS and plain r²SCAN. Each has its own band edges and its own curves, along the line between the two charges' minima. A small v is a vacancy. These missed their lab check: half of 16 in HSE06 were 0.12 to 2.3 eV where the measured activation energy is under 0.09, so a high one doesn't show that the real capture is slow."], "members": [{"member": "(+2/+1)", "r²SCAN": 0.08}, {"member": "(+1/0)"}]}]}